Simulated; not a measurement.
{"formula": "Ta2Nb10RhAu3", "space_group": "Pmmm", "property": "plasma frequency and Fermi velocity", "method": {"name": "r²SCAN", "program": "The DFT code and BoltzTraP2 26.3.1", "known_error": "In our tests on 28 metals, its plasma frequencies missed the measured ones by 13% in the median and were mostly too high, most of all in the magnets Fe and FeSn, at 1.7 and 2.6 times the measured."}, "notes": ["BoltzTraP2 interpolated the bands from 16575 irreducible k-points. The sums over the Fermi surface are at 300 K, without spin–orbit coupling. The plasma frequency is Drude's, unscreened. All electrons are taken to have one mean free path λ, which isn't calculated. Correlations that make electrons heavier are left out."], "values": {"plasma_frequency_eV": 2.63, "rms_fermi_velocity_1e5_m_per_s": 1.82, "resistivity_times_mean_free_path_1e-16_ohm_m2": 15.1, "lowest_plasma_frequency_eV": 2.51, "highest_plasma_frequency_eV": 2.69, "resistivity_times_mean_free_path_along_best_axis_1e-16_ohm_m2": 14.4, "resistivity_times_mean_free_path_along_worst_axis_1e-16_ohm_m2": 15.6}, "structure": {"cell": {"a": 5.187, "b": 5.215, "c": 10.391}, "sites": [["Ta", "2m", 0, 0.2534, 0], ["Nb", "2n", 0, 0.2489, 0.5], ["Nb", "2s", 0.5, 0, 0.1197], ["Nb", "2s", 0.5, 0, 0.3732], ["Nb", "4x", 0.2521, 0.5, 0.2459], ["Rh", "1f", 0.5, 0.5, 0], ["Au", "1h", 0.5, 0.5, 0.5], ["Au", "2q", 0, 0, 0.248]], "relaxed_in": "r²SCAN", "starting_structure": "a calculated one, made by putting other elements into a structure from the Materials Project or the Crystallography Open Database and relaxing it with the learned potential PET-OMat"}, "ground_state": {"method": "r²SCAN", "program": "dft", "energy_above_hull_meV_per_atom": 17, "magnetic_order": "none"}, "notes_on_the_results": {"notes": ["The plasma frequency is 2.69 eV along b, 2.68 along a and 2.51 along c, with a root mean square of 2.63. On their own k-mesh, these sums have 1.41 states per eV and atom at the Fermi level.", "The resistivity times λ is 14.4 × 10⁻¹⁶ Ω m² along b, 15.3 along a and 15.6 along c, with a harmonic mean of 15.1."]}, "run_times": {"this_property": ["r²SCAN single point with band energies, 37 runs (16 atoms, 180 k-points): from 13 s (bands at 64 k-points) to 76 s (bands at 855 k-points) on 16 vCPUs, summing to 34 min.", "BoltzTraP2, band interpolation and Boltzmann transport, 5 runs (16 atoms): from 3 s (13 bands, 64 irreducible k-points) to 31 s (14 bands, 2,268 irreducible k-points) on 4 vCPUs (Intel Xeon), summing to 47 s.", "BoltzTraP2, band interpolation and Boltzmann transport, 2 runs (16 atoms, 14 bands): 2.1 min (6,156 irreducible k-points) and 22 min (16,575 irreducible k-points) on 32 vCPUs (AMD EPYC).", "Together these used 22 vCPU-hours."]}}